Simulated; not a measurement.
{"property": "hyperfine couplings of a paramagnetic defect, as ESR and ENDOR would see them", "host": "α-quartz SiO₂", "formula": "SiO2", "defect": "Au on a site of Si", "symbol": "Au_Si", "charge": 1, "spin_S": "1", "method": "Every coupling is calculated by DFT, and not measured, in the plane-wave PAW program VASP 6.6.1 (a patched build), with the tensors as in Szász, Hornos, Marsman and Gali (Phys. Rev. B 88, 075202). Each is under its method's name: the screened hybrid HSE06; DD-PBE0, an unscreened hybrid with a share of 1/ε∞ = 0.417 of exact exchange (with ε∞ from r²SCAN in our DFT code); the meta-GGA r²SCAN; or the GGA PBEsol. With less exact exchange a trapped carrier tends to spread further. The cell has 144 sites, on r²SCAN's lattice from our DFT code, with the Γ point alone, a cutoff of 400 eV and the PAW files Au, O and Si_GW. The starting structure and the spin came from an earlier search over sites, shapes and spins, in r²SCAN and HSE06 in our DFT code. HSE06 relaxed it at that spin, aiming at forces under 0.05 eV/Å. Each method was then made self-consistent at that one structure and spin, from HSE06's orbitals. The contact term includes VASP's perturbative term for the core's polarisation at Au and O, which VASP finds with a GGA's potential in every method. It leaves out the frozen core's polarisation at Si. No quadrupole coupling is given for Au, as the field gradient there depends too much on the PAW file or on spin–orbit coupling. No zero-field splitting is given, since this method can't give one for spins on heavier atoms or on separate anions. The calculation is scalar-relativistic, with no spin–orbit coupling, and so has no g shift and no orbital term. It has no vibrations either. Nuclear spins, moments and abundances are from EasySpin's table, after Stone (IAEA INDC(NDS)-0658 and 0650).", "lab_check": "For transition-metal guests' own nuclei, the method missed its check against 28 measured couplings: HSE06's median error in a coupling's size was 39%, with 8 within 30%. DD-PBE0's was 39%, r²SCAN's 51% and PBEsol's 48%. Even the 16 d³ and d⁵ ions of V to Fe, which have little orbital moment, were all too small in size in HSE06, by 30 to 57%. The 5 d⁷ and d⁸ ions of Co, Ni and Cu, whose orbital term is left out, were all too large, by 15 to 216%. For nuclei other than transition-metal guests' own, the method passed its check against 73 measured couplings of 45 centres: HSE06's median error in a coupling's size was 7%, with 65 within 30%. DD-PBE0's was 7%, r²SCAN's 10% and PBEsol's 19%. HSE06's median error in 16 measured quadrupole couplings' sizes was 8%, and 58 of 71 centres had the point group of their source's model. Signs weren't checked, and many of the measured values were read from abstracts or from others' tables. Another 8 measured centres have no finished calculation.", "known_error": "In tests in HSE06 on a few centres, the largest coupling of the atom with the most spin changed by up to 7% in a cell twice as large (5 centres, in SiC, AlN, Si₃N₄ and HfO₂), by up to 3% with a higher cutoff and finer grids (9 centres), and by under 1% when relaxed further (10). In the first two of those tests, weaker couplings changed by up to 11% and 6%. All of those were at the Γ point. For five more centres in smaller cells of InGaZnO₄, In₂O₃ and ZnO, three of them at a mean-value point, the higher cutoff and finer grids changed none by over 4%. In narrower gaps the spin reaches further, and the errors are larger: for Se⁺ in Si, in PBEsol, 512 sites on a mesh changed the nearest Si's coupling by about 20%, and a weaker one by over a factor of two. Each PAW file was tested on a few small radicals or free ions, against all-electron X2C in PySCF in the same functional, with the coupling's operator by our own code. Each isotope below has VASP's error in a for the worst test with s-like spin, and for the worst with pure p or d spin, whose a comes from polarisation alone, where there was such a test. Those errors are percentages of the all-electron HSE06 value, and a positive one lies on the side away from zero. With p or d spin, much of r²SCAN's and PBEsol's difference from HSE06 in a is this error in the core's treatment, so b and the atoms' spins compare the functionals more fairly. The field gradients weren't tested in that way. Quadrupole couplings of B, Zn, Ga, Ge and In may be somewhat off. Searching 47 defects again, with three times the random moves, found a state that was over 0.1 eV lower at 5 of their 154 stable charges (3%), all in oxides.", "definitions": "Couplings are for H = S·A·I, with the state's whole spin S, and include the sign of the isotope's magnetic moment. The isotropic part a is the contact term. The axial part b is half of the dipolar principal value of largest size, so an axial tensor has a + 2b along its axis and a − b across it. At g = 2, 28.0 MHz splits a line by 1 mT. Vzz is the electric field gradient's principal value of largest size, and η is |Vxx − Vyy|/|Vzz|. In the methods other than HSE06, b and Vzz are from the principal values whose axes lie nearest to HSE06's. An atom's spin is the net spin, in electrons, of all the space that is nearer to it than to any other atom, so a vacancy's is shared among its neighbours. The parts by angular momentum are those within its PAW sphere, which misses much of a diffuse orbital and can take in some of a neighbour's. Places are in Å from the defect's middle. They and the axes are in the Cartesian frame of the primitive cell below. A small v is a vacancy.", "notes": ["Spin lies in the d shell of Au. Except in high-spin d⁵ and octahedral d³, the missing orbital term can change its couplings by up to a factor of three, or even their sign."], "structure_in_HSE06": {"in_words": "One Au lies on a 4-fold site of Si, with 4 O at 1.87 to 1.89 Å.", "atoms_as_element_x_y_z_spin": ["Au 0.00 0.00 0.00 0.39", "O -1.27 1.19 -0.68 0.33", "O 1.59 -0.68 0.70 0.36", "O -0.88 0.01 1.67 0.36", "O 0.46 -0.73 -1.69 0.34"]}, "spin_on_all_atoms_by_element": {"HSE06": {"Au": 0.39, "O": 1.63, "Si": -0.02}, "DD-PBE0": {"Au": 0.36, "O": 1.66, "Si": -0.03}, "r²SCAN": {"Au": 0.4, "O": 1.62, "Si": -0.02}, "PBEsol": {"Au": 0.39, "O": 1.61, "Si": -0.01}}, "isotopes": {"¹⁹⁷Au": {"I": "3/2", "γ/2π_MHz/T": 0.741, "Q_barn": 0.547, "natural_abundance_percent": 100.0, "tests_on_radicals": {"with pure d spin": {"all_electron_a_in_HSE06_MHz": -179, "VASP's_error_percent": {"HSE06": -9, "PBEsol": 14}}, "with s-like spin": {"all_electron_a_in_HSE06_MHz": 2786, "VASP's_error_percent": {"HSE06": 5, "r²SCAN": 8, "PBEsol": 12}}, "VASP's_error_in_b_in_HSE06_percent": 25}}, "¹⁷O": {"I": "5/2", "γ/2π_MHz/T": -5.774, "Q_barn": -0.0256, "natural_abundance_percent": 0.038, "tests_on_radicals": {"with s-like spin": {"all_electron_a_in_HSE06_MHz": -275, "VASP's_error_percent": {"HSE06": 3, "r²SCAN": 15, "PBEsol": 6}}, "with pure p spin": {"all_electron_a_in_HSE06_MHz": -58.8, "VASP's_error_percent": {"HSE06": 5, "r²SCAN": 69, "PBEsol": 19}}, "VASP's_error_in_b_in_HSE06_percent": 2}}, "²⁹Si": {"I": "1/2", "γ/2π_MHz/T": -8.465, "natural_abundance_percent": 4.6832, "tests_on_radicals": {"with s-like spin": {"all_electron_a_in_HSE06_MHz": -416, "VASP's_error_percent": {"HSE06": 1, "r²SCAN": -5, "PBEsol": 2}}, "with pure p spin": {"all_electron_a_in_HSE06_MHz": -145, "VASP's_error_percent": {"HSE06": 3, "r²SCAN": -15, "PBEsol": 8}}, "VASP's_error_in_b_in_HSE06_percent": -1}}}, "about_the_shells": "No symmetry was imposed on the runs. The approximate point group has those of the crystal's operations that keep the nearby atoms within 0.07 Å (0.2 Å in a flexible network, if its bonds match), and the main spins and their couplings within 15%, in HSE06 or on a mesh if one was run. Spins and tensors are averaged over it, since the supercell and its k-point often have less symmetry than the defect. Where they split like nuclei by more than that, the group found is too low. A shell is the nuclei of one element that lie about as far from the defect's middle and whose principal values match within about 5% of the largest, by symmetry or by chance. Its values are their mean, and its place, neighbours and axis are those of one of them. Only the defect's own atoms, those with the most spin and the most strongly coupled are given, and none that lies nearly as close to the defect's image in the next cell. The values are for one frozen structure, whose spin can be gathered on fewer atoms than ESR finds. A real centre that hops or tunnels between like distortions shows their average, and one on another of the host's sites may differ.", "approximate_point_group": "C1", "shells": [{"nucleus": "¹⁹⁷Au", "count": 1, "role": "the defect's own and the one with the most spin in HSE06", "place_Å": "0.00 0.00 0.00", "neighbours": "4 O at 1.87 to 1.89 Å", "spin_on_each_atom": {"HSE06": 0.393, "DD-PBE0": 0.362, "r²SCAN": 0.401, "PBEsol": 0.392}, "spin_in_its_sphere_in_HSE06": {"s": -0.012, "p": 0.021, "d": 0.374}, "isotropic_a_MHz": {"HSE06": -68.9, "DD-PBE0": -93.2, "r²SCAN": -53.3, "PBEsol": -42.4}, "core's_part_of_a_in_HSE06_MHz": -34.6, "axial_b_MHz": {"HSE06": 2.99, "DD-PBE0": 3.03, "r²SCAN": 3.27, "PBEsol": 3.32}, "principal_values_in_HSE06_MHz": [-73.9, -69.9, -62.9], "axis_of_b_in_HSE06": "0.58 0.77 -0.26"}, {"nucleus": "¹⁷O", "count": 1, "place_Å": "1.59 -0.68 0.70", "from_the_nearest_atom_with_the_most_spin_Å": 1.87, "neighbours": "1 Si at 1.65 Å and 1 Au at 1.87 Å", "spin_on_each_atom": {"HSE06": 0.36, "DD-PBE0": 0.461, "r²SCAN": 0.32, "PBEsol": 0.298}, "spin_in_its_sphere_in_HSE06": {"s": 0.006, "p": 0.31}, "isotropic_a_MHz": {"HSE06": -12.6, "DD-PBE0": -20.6, "r²SCAN": -19.6, "PBEsol": -5.63}, "core's_part_of_a_in_HSE06_MHz": 25.7, "axial_b_MHz": {"HSE06": -29.8, "DD-PBE0": -38.7, "r²SCAN": -25.8, "PBEsol": -22.5}, "principal_values_in_HSE06_MHz": [-72.2, 18.3, 16.2], "axis_of_b_in_HSE06": "0.09 0.94 -0.34", "quadrupole_coupling_eQVzz/h_MHz": {"HSE06": 8.35, "DD-PBE0": 9.56, "r²SCAN": 7.59, "PBEsol": 7.04}, "η_in_HSE06": 0.71}, {"nucleus": "¹⁷O", "count": 2, "place_Å": "-0.88 0.01 1.67", "from_the_nearest_atom_with_the_most_spin_Å": 1.89, "neighbours": "1 Si at 1.67 Å and 1 Au at 1.89 Å", "spin_on_each_atom": {"HSE06": 0.347, "DD-PBE0": 0.375, "r²SCAN": 0.321, "PBEsol": 0.299}, "spin_in_its_sphere_in_HSE06": {"s": 0.004, "p": 0.3}, "isotropic_a_MHz": {"HSE06": -6.04, "DD-PBE0": -5.33, "r²SCAN": -16.6, "PBEsol": -4.05}, "core's_part_of_a_in_HSE06_MHz": 25.0, "axial_b_MHz": {"HSE06": -30.1, "DD-PBE0": -33.8, "r²SCAN": -26.9, "PBEsol": -23.2}, "principal_values_in_HSE06_MHz": [-66.3, 26.2, 22.0], "axis_of_b_in_HSE06": "0.01 0.75 0.66", "quadrupole_coupling_eQVzz/h_MHz": {"HSE06": -8.52, "DD-PBE0": -9.66, "r²SCAN": -7.67, "PBEsol": -7.18}, "η_in_HSE06": 0.84}, {"nucleus": "¹⁷O", "count": 1, "place_Å": "-1.27 1.19 -0.68", "from_the_nearest_atom_with_the_most_spin_Å": 1.87, "neighbours": "1 Si at 1.65 Å and 1 Au at 1.87 Å", "spin_on_each_atom": {"HSE06": 0.329, "DD-PBE0": 0.283, "r²SCAN": 0.308, "PBEsol": 0.29}, "spin_in_its_sphere_in_HSE06": {"s": 0.005, "p": 0.283}, "isotropic_a_MHz": {"HSE06": -11.4, "DD-PBE0": -11.7, "r²SCAN": -18.6, "PBEsol": -5.58}, "core's_part_of_a_in_HSE06_MHz": 23.5, "axial_b_MHz": {"HSE06": -27.2, "DD-PBE0": -24.7, "r²SCAN": -24.5, "PBEsol": -21.4}, "principal_values_in_HSE06_MHz": [-65.7, 17.3, 14.2], "axis_of_b_in_HSE06": "0.91 0.41 0.11", "quadrupole_coupling_eQVzz/h_MHz": {"HSE06": 7.81, "DD-PBE0": 7.71, "r²SCAN": 7.14, "PBEsol": 6.63}, "η_in_HSE06": 0.88}, {"nucleus": "¹⁷O", "count": 1, "place_Å": "2.33 -1.76 2.82", "from_the_nearest_atom_with_the_most_spin_Å": 4.06, "neighbours": "2 Si at 1.59 to 1.63 Å", "spin_on_each_atom": {"HSE06": 0.052, "DD-PBE0": 0.044, "r²SCAN": 0.066, "PBEsol": 0.071}, "spin_in_its_sphere_in_HSE06": {"s": 0.001, "p": 0.048}, "isotropic_a_MHz": {"HSE06": -1.97, "DD-PBE0": -2.72, "r²SCAN": -3.58, "PBEsol": -1.05}, "core's_part_of_a_in_HSE06_MHz": 3.97, "axial_b_MHz": {"HSE06": -4.81, "DD-PBE0": -4.39, "r²SCAN": -5.8, "PBEsol": -5.89}, "principal_values_in_HSE06_MHz": [-11.6, 2.9, 2.79], "axis_of_b_in_HSE06": "0.52 0.00 0.86", "quadrupole_coupling_eQVzz/h_MHz": {"HSE06": -4.72, "DD-PBE0": -4.85, "r²SCAN": -4.39, "PBEsol": -4.34}, "η_in_HSE06": 0.15}, {"nucleus": "¹⁷O", "count": 1, "place_Å": "-2.56 1.11 3.10", "from_the_nearest_atom_with_the_most_spin_Å": 4.17, "neighbours": "2 Si at 1.60 to 1.63 Å", "spin_on_each_atom": {"HSE06": 0.048, "DD-PBE0": 0.044, "r²SCAN": 0.055, "PBEsol": 0.057}, "spin_in_its_sphere_in_HSE06": {"s": 0.001, "p": 0.044}, "isotropic_a_MHz": {"HSE06": -0.38, "DD-PBE0": -0.61, "r²SCAN": -2.17, "PBEsol": -0.43}, "core's_part_of_a_in_HSE06_MHz": 3.7, "axial_b_MHz": {"HSE06": -4.45, "DD-PBE0": -4.31, "r²SCAN": -4.83, "PBEsol": -4.71}, "principal_values_in_HSE06_MHz": [-9.27, 4.16, 3.98], "axis_of_b_in_HSE06": "0.84 -0.32 -0.43", "quadrupole_coupling_eQVzz/h_MHz": {"HSE06": -4.69, "DD-PBE0": -4.79, "r²SCAN": -4.44, "PBEsol": -4.41}, "η_in_HSE06": 0.58}, {"nucleus": "²⁹Si", "count": 2, "place_Å": "-2.53 -0.01 1.96", "from_the_nearest_atom_with_the_most_spin_Å": 3.2, "neighbours": "4 O at 1.60 to 1.67 Å", "spin_on_each_atom": {"HSE06": -0.005, "DD-PBE0": -0.007, "r²SCAN": -0.005, "PBEsol": -0.002}, "spin_in_its_sphere_in_HSE06": {"s": -0.002, "p": -0.005}, "isotropic_a_MHz": {"HSE06": 7.8, "DD-PBE0": 9.95, "r²SCAN": 7.17, "PBEsol": 4.99}, "axial_b_MHz": {"HSE06": -0.26, "DD-PBE0": -0.24, "r²SCAN": -0.21, "PBEsol": -0.23}, "principal_values_in_HSE06_MHz": [8.28, 7.83, 7.28]}, {"nucleus": "¹⁷O", "count": 1, "place_Å": "2.17 -1.67 -3.20", "from_the_nearest_atom_with_the_most_spin_Å": 4.21, "neighbours": "2 Si at 1.60 to 1.62 Å", "spin_on_each_atom": {"HSE06": 0.042, "DD-PBE0": 0.032, "r²SCAN": 0.049, "PBEsol": 0.05}, "spin_in_its_sphere_in_HSE06": {"p": 0.038}, "isotropic_a_MHz": {"HSE06": -0.36, "DD-PBE0": -0.57, "r²SCAN": -1.89, "PBEsol": -0.32}, "core's_part_of_a_in_HSE06_MHz": 3.22, "axial_b_MHz": {"HSE06": -3.9, "DD-PBE0": -3.19, "r²SCAN": -4.3, "PBEsol": -4.18}, "principal_values_in_HSE06_MHz": [-8.16, 3.62, 3.47], "axis_of_b_in_HSE06": "0.65 -0.60 -0.47", "quadrupole_coupling_eQVzz/h_MHz": {"HSE06": -4.76, "DD-PBE0": -4.95, "r²SCAN": -4.51, "PBEsol": -4.46}, "η_in_HSE06": 0.54}], "agreement_between_methods": {"about": "Each is against HSE06. The overlap is 1 − Σ|s − s′|/Σ(|s| + |s′|) over all atoms, and is 1 where their spins are the same. The counts and the mean are over the shells above that have a principal value of 5 MHz or more in HSE06, and the mean is of the changes' sizes, in the principal value whose axis lies nearest to that of HSE06's largest.", "DD-PBE0": {"overlap_of_the_atoms'_spins": 0.92, "shells_with_the_same_sign_of_a": "8 of 8", "same_strongest_shell": true, "mean_change_in_the_largest_principal_value_percent": 16}, "r²SCAN": {"overlap_of_the_atoms'_spins": 0.94, "shells_with_the_same_sign_of_a": "8 of 8", "same_strongest_shell": false, "mean_change_in_the_largest_principal_value_percent": 16}, "PBEsol": {"overlap_of_the_atoms'_spins": 0.9, "shells_with_the_same_sign_of_a": "8 of 8", "same_strongest_shell": false, "mean_change_in_the_largest_principal_value_percent": 22}}, "host_crystal": {"space_group": "P3_221", "primitive_cell_Å": ["4.9192 0.0000 0.0000", "-2.4596 4.2602 0.0000", "0.0000 0.0000 5.4160"], "supercell_matrix": [[-2, 1, 0], [-2, -3, 0], [2, 1, 2]], "nearest_image_Å": 13}, "run_times": ["a rough start in PBEsol or PBEsol+U, an HSE06 relaxation, and the couplings in HSE06 and then in the three other methods, in VASP (144 atoms): 16,064 s on 16 vCPUs (Intel Xeon)."]}